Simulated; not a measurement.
{"material": "P4/mmm MnIr(101) on Fm-3m Rh(111)", "family": "joints between two conductors", "design": {"substrate": "Rh", "film": "MnIr", "fit": 1}, "method": "One abrupt interface between two stoichiometric slabs in vacuum, at 0 K, with the film strained to the substrate. Indices are on the axes of each space group's standard setting. Each crystal was relaxed beforehand in r²SCAN+rVV10 in VASP. The learned potential PET-MAD ranked its faces and endings, and with D3 chose the arrangement, and but for magnetic metals and some other magnets set the film's thinning and inner displacements and each slab's far face, which DFT holds as they are. r²SCAN+rVV10 in our DFT code (PAW, 480 eV, dipole correction) relaxed up to 6 Å on each side of the interface, and the same atoms of each slab alone, for up to three pairs of endings. The values are those of the pair with the highest work of separation less the cost of its two cuts, which is the potential's less what the bare slabs gain in DFT.", "check_against_measurements": {"summary": "The works were compared with published values for 30 pairs. The 6 pairs of solid elements, whose values rest on estimated surface energies, were 0.27 J/m² off (root mean square), but the 24 of a metal on a carbide, nitride or boride, mostly measured as liquid drops and then raised by 28% (the median by which the solid metals' calculated surface energies exceed their liquids' measured surface tensions), were 1.3 J/m² too high on average, and their differences hardly beat predicting none (1.15 against 1.26 J/m²). The work functions of 41 faces, nearly all of elements, were 0.31 eV off, and 0.11 eV too low on average. Works between other compounds, and the distance, are unchecked. About a fifth of the library was added after this comparison: most of its magnets, ordered alloys and semimetals, every crystal of over 24 atoms, and those with Pr, Nd or a noble gas.", "properties": {"work of separation": {"bar": "missed, with an error in a change of 1.18 J/m², against a bar of 0.45 and 1.44 for predicting no change", "least_change_taken_as_resolved": "1.45 J/m²"}, "contact potential": {"bar": "missed, with an error in a change of 0.41 eV, against a bar of 0.30 and 0.82 for predicting no change", "least_change_taken_as_resolved": "0.45 eV"}}}, "warnings": ["r²SCAN often makes a magnetic metal's moments too large, as it may MnIr's.", "Nothing tests how far the two crystals would react in time, or whether this interface could be grown. Other faces, endings or oxygen contents can give very different values."], "substrate": {"formula": "Rh", "space_group": "Fm-3m", "lattice_lengths_A": [3.795, 3.795, 3.795], "face": "(111)", "cells_in_the_ending": 1, "outer_planes_before_relaxing": "Rh, Rh at 2.2 Å", "bare_work_function_eV": 5.22}, "film": {"formula": "MnIr", "space_group": "P4/mmm", "lattice_lengths_A": [2.728, 2.728, 3.598], "face": "(101)", "cells_in_the_ending": 1, "outer_planes_before_relaxing": "Mn₂Ir₂, Mn₂Ir₂ at 2.2 Å", "on_the_relaxed_bare_face": "each element's outermost atom lies at a depth of 0.0 Å for Mn and 0.1 Å for Ir", "note": "The lattice lengths are the unstrained crystal's, and the bare levels the strained film's.", "bare_work_function_eV": 4.99}, "fit": "1 cell of MnIr(101) on 4 of Rh(111), with [11-1] along [10-1], in 24.9 Å² and 48 atoms; the film is strained by +2.9% and −1.7% in the plane and −0.7% along its normal", "values": {"work_of_separation_J_per_m2": 5.2, "shortest_distance_across_A": 2.65, "contact_potential_eV": -0.24}, "standard_errors": {}, "definitions": {"work_of_separation_J_per_m2": "The energy to part the interface into two relaxed slabs, with the film still strained.", "shortest_distance_across_A": "The shortest distance between an atom of the substrate and one of the film.", "contact_potential_eV": "The film's work function less the substrate's, on the bare faces that join."}, "search": ["the learned potential PET-MAD, with D3's dispersion, relaxed 32 placings, and has a work of separation of 6.38 J/m² for this one", "MnIr ends, before relaxing and in one cell of its face, in Mn₂Ir₂, Mn₂Ir₂ at 2.2 Å", "MnIr's (101) is (111) on the fcc-like axes that are often used for it", "the potential has no spin, and was given V in place of Mn", "in the search, magnetic MnIr kept its bulk's structure throughout"], "other_endings": [], "bonding": "shortest distance across 2.65 Å (Mn–Rh, the film's atom first); contacts within 1.17 times their covalent radii and 0.7 Å of both atoms' shortest: Mn–Rh 24.1 per nm² at 2.65–2.67 Å, Ir–Rh 24.1 per nm² at 2.66–2.67 Å", "magnetism": ["bulk MnIr is antiferromagnetic, with 3.4 µB on Mn, which came lowest from 6 collinear starts in VASP's r²SCAN before it was relaxed, by 252 meV for each magnetic atom; longer and non-collinear orders weren't tried, and the real crystal's may differ", "in our DFT code's spheres, which differ from VASP's, its magnetic atoms nearest the interface have 3.5 µB on Mn, against 3.9 µB on Mn at the bare face; inside the slab they have 3.4 µB on Mn", "MnIr's cells are counted as magnetic ones, and its slab's moments needn't cancel", "with spins started as in the bulk, the joined cell has 0.0 µB, and its parts 0.0"], "moments_of_the_structures_atoms_bohr_magnetons": [-0.0, -0.0, -0.0, 0.0, 0.0, 0.08, -0.0, -0.03, -0.0, -0.04, 0.02, 0.0, -0.0, 0.03, 0.0, 0.04, -0.02, -0.0, -0.0, -0.0, 0.0, 0.0, -0.0, -0.08, 3.82, 0.0, -3.82, 0.0, 3.43, 0.0, -3.43, -0.0, 3.38, -0.0, -3.38, -0.0, 3.4, 0.0, -3.4, -0.0, 3.37, 0.0, -3.37, -0.0, 3.52, -0.0, -3.52, 0.0], "structure": {"cell_A": [[5.366, 0.0, 0.0], [-2.683, 4.647, 0.0], [0.0, 0.0, 38.4]], "symbols": "Rh Rh Rh Rh Rh Rh Rh Rh Rh Rh Rh Rh Rh Rh Rh Rh Rh Rh Rh Rh Rh Rh Rh Rh Mn Ir Mn Ir Mn Ir Mn Ir Mn Ir Mn Ir Mn Ir Mn Ir Mn Ir Mn Ir Mn Ir Mn Ir", "substrate_atoms": 24, "positions_from_the_learned_potential_A": [[1.34, 0.77, 7.3], [0.0, 1.55, 9.44], [0.01, 0.0, 11.6], [1.35, 0.78, 13.8], [0.01, 1.55, 15.95], [0.01, 0.0, 18.18], [0.0, 3.1, 7.3], [-1.34, 3.87, 9.44], [-1.34, 2.33, 11.6], [0.01, 3.1, 13.79], [-1.33, 3.88, 15.97], [4.02, 2.34, 18.2], [4.03, 0.77, 7.3], [2.68, 1.55, 9.44], [2.69, 0.0, 11.6], [4.03, 0.78, 13.79], [2.69, 1.55, 15.97], [2.67, 0.02, 18.2], [2.69, 3.1, 7.3], [1.34, 3.87, 9.44], [1.35, 2.33, 11.6], [2.69, 3.1, 13.8], [1.35, 3.87, 15.95], [1.36, 2.32, 18.18], [-0.63, 3.47, 31.1], [2.05, 3.47, 31.1], [3.39, 1.15, 31.1], [0.71, 1.15, 31.1], [4.86, 0.3, 28.94], [2.18, 0.3, 28.94], [0.84, 2.63, 28.94], [3.52, 2.63, 28.94], [2.31, 1.78, 26.78], [-0.38, 1.78, 26.78], [-1.72, 4.1, 26.78], [0.97, 4.1, 26.78], [-0.25, 3.25, 24.62], [2.43, 3.25, 24.62], [3.78, 0.93, 24.62], [1.09, 0.93, 24.62], [5.25, 0.08, 22.46], [2.56, 0.08, 22.46], [1.22, 2.4, 22.46], [3.9, 2.4, 22.46], [2.69, 1.56, 20.3], [0.01, 1.56, 20.3], [-1.33, 3.88, 20.3], [1.35, 3.88, 20.3]], "relaxed_positions_A": [[1.34, 0.77, 7.3], [0.0, 1.55, 9.44], [0.01, 0.0, 11.6], [1.34, 0.78, 13.8], [0.0, 1.56, 15.96], [-0.01, 0.01, 18.17], [0.0, 3.1, 7.3], [-1.34, 3.87, 9.44], [-1.34, 2.33, 11.6], [0.0, 3.1, 13.79], [-1.35, 3.88, 15.98], [4.02, 2.34, 18.15], [4.03, 0.77, 7.3], [2.68, 1.55, 9.44], [2.69, 0.0, 11.6], [4.03, 0.78, 13.79], [2.68, 1.56, 15.98], [2.68, 0.01, 18.15], [2.69, 3.1, 7.3], [1.34, 3.87, 9.44], [1.35, 2.33, 11.6], [2.69, 3.1, 13.8], [1.34, 3.88, 15.96], [1.33, 2.34, 18.17], [-0.59, 3.45, 31.14], [2.1, 3.45, 31.14], [3.44, 1.12, 31.14], [0.75, 1.12, 31.14], [4.91, 0.27, 28.98], [2.22, 0.27, 28.98], [0.88, 2.6, 28.98], [3.57, 2.6, 28.98], [2.35, 1.75, 26.82], [-0.33, 1.75, 26.82], [-1.67, 4.07, 26.82], [1.01, 4.07, 26.82], [-0.22, 3.24, 24.65], [2.46, 3.23, 24.65], [3.8, 0.91, 24.65], [1.12, 0.91, 24.65], [5.26, 0.07, 22.49], [2.57, 0.07, 22.48], [1.23, 2.4, 22.49], [3.92, 2.4, 22.48], [2.67, 1.56, 20.32], [-0.01, 1.57, 20.33], [-1.35, 3.89, 20.32], [1.33, 3.89, 20.33]], "largest_force_eV_per_A": 0.031}, "run_times": ["structure search with the learned potential PET-MAD and D3 (48 atoms): 64 s on 16 vCPUs (Intel Xeon).", "r²SCAN+rVV10 relaxation of a slab in our DFT code (48 atoms): 552 s on 16 vCPUs (AMD EPYC).", "r²SCAN+rVV10 single point of a slab in our DFT code (48 atoms): 226 s on 60 vCPUs (Intel Xeon).", "r²SCAN+rVV10 relaxation of a slab in our DFT code, 2 runs (24 atoms): 20 to 120 s each on 16 vCPUs (AMD EPYC, Intel Xeon).", "r²SCAN+rVV10 single point of a slab in our DFT code, 2 runs (24 atoms): 53 to 84 s each on 16 vCPUs (AMD EPYC)."]}